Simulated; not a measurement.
{"material": "amorphous Si₈₈Ca₁₂ oxynitride with 59% N", "family": "silicate glasses and oxynitrides", "design": {"base": "Si", "second": "Ca", "second_percent": 12, "third": null, "third_percent": 0, "fourth": null, "fourth_percent": 0, "nitrogen": 59}, "nominal_atomic_percent": {"Ca": 4.89, "N": 34.94, "O": 24.28, "Si": 35.89}, "method": "The learned potential PET-MAD-S 1.6 cooled 6 melts of about 102 atoms (starting temperature 3900 to 4100 K) at 85 to 90 K/ps, with its pressure corrected to DFT's, to 45% of their starting temperature, and then to 300 K in a few ps. r²SCAN+rVV10 then relaxed each glass's atoms and volume at 0 K. Springs kept the hot anions from pairing. So fast a quench leaves more disorder than a real glass has, and the composition may really crystallise or unmix. VASP then calculated the cells in r²SCAN+rVV10 at one k-point, without spin. A cell counts as relaxed if no force is over 0.15 eV/Å. A learned potential proposes how the ions follow a strain or a field, and directions in which it slides are pinned. That can leave one cell's modulus a fifth too high. The moduli are Voigt's averages, an upper bound. Neighbours are counted within 1.32 times the cation's usual distance to its three nearest anions, and their means are over the cations. The mean bond length averages each kind of bond's median. The formation energy is from the elements' crystals and molecules, whose runs had their own cutoff and k-meshes, with no correction. The electrons' responses are plain r²SCAN's. The spectrum is of independent electrons on a finer mesh, with the empty bands raised by HSE06's shift. Tauc's line is fitted where α is 30,000 to 200,000 per cm, and no gap is given where it ends well below the cells' lowest transitions. The index is at 633 nm, from ε∞ in a finite field, with that spectrum's dispersion.", "check_against_measurements": {"summary": "Against measurements on dense films and bulk glasses of oxides and oxynitrides, this method's mean error, and its root-mean-square error in a change, were: density 1% low and 5% (45 cases); Young's modulus 18% low and 21% (29 cases); index 1% high and 3% (34 cases); dielectric constant κ 3% low and 37% (76 cases); Tauc gap 13% low and 23% (31 cases, and 1 with no value). Over amorphous materials of all sorts, they were 1% high and 2% for 50 bond lengths, and 1% high and 13% for 53 coordination numbers. No formation energy or thermal conductivity was compared.", "properties": {"density": {"bar": "met", "least_change_taken_as_resolved": "12%"}, "Young's modulus": {"bar": "missed, with an error in a change of 21% (23% among films), against a bar of 11% and 64% for predicting no change", "least_change_taken_as_resolved": "26%"}, "refractive index": {"bar": "missed, with an error in a change of 4.1% among films, against a bar of 3.5% and 19% for predicting no change", "least_change_taken_as_resolved": "7%"}, "dielectric constant κ": {"bar": "missed, with an error in a change of 37% (45% among films), against a bar of 15% and 90% for predicting no change", "least_change_taken_as_resolved": "45%"}, "Tauc gap": {"bar": "missed, with an error in a change of 23%, against a bar of 9% and 39% for predicting no change", "least_change_taken_as_resolved": "26%"}, "mean bond length": {"bar": "missed, with an error in a change of 2.7% among films, against a bar of 2% and 22% for predicting no change", "least_change_taken_as_resolved": "4%"}, "mean coordination number": {"bar": "missed, with an error in a change of 13% (15% among films), against a bar of 10% and 69% for predicting no change", "least_change_taken_as_resolved": "17%"}}}, "density_g_per_cm3": {"mean": 2.829, "standard_error": 0.034, "cells": 6}, "youngs_modulus_gpa": {"mean": 152.453, "standard_error": 6.351, "cells": 6}, "refractive_index": {"mean": 1.842, "standard_error": 0.008, "cells": 4}, "static_dielectric_constant": {"mean": 7.882, "standard_error": 0.243, "cells": 4}, "tauc_gap_ev": {"mean": 4.756, "standard_error": 0.085, "cells": 4}, "mean_coordination": {"mean": 4.212, "standard_error": 0.017, "cells": 6}, "mean_bond_length_angstrom": {"mean": 1.828, "standard_error": 0.003, "cells": 6}, "formation_energy_ev_per_atom": {"mean": -1.822, "standard_error": 0.006, "cells": 6}, "reuss_lower_bound_on_youngs_modulus_gpa": 142.79, "neighbours": {"Ca": {"N": {"number": 3.0, "median_distance_angstrom": 2.473}, "O": {"number": 2.733, "median_distance_angstrom": 2.471}}, "N": {"Ca": {"number": 0.421, "median_distance_angstrom": 2.473}, "Si": {"number": 2.757, "median_distance_angstrom": 1.729}}, "O": {"Ca": {"number": 0.55, "median_distance_angstrom": 2.471}, "Si": {"number": 1.953, "median_distance_angstrom": 1.646}}, "Si": {"N": {"number": 2.682, "median_distance_angstrom": 1.729}, "O": {"number": 1.323, "median_distance_angstrom": 1.646}}}, "spectrum": {"note": "Near and below the gap it includes the defect states that so fast a quench leaves.", "photon_energy_ev": [3.8, 4.3, 4.8, 5.3, 5.8, 6.3, 6.8, 7.3, 7.8], "epsilon_2": [0.001, 0.007, 0.055, 0.134, 0.356, 0.65, 1.058, 1.589, 2.033]}, "notes_on_the_results": {"remarks": ["HSE06's highest filled and lowest empty levels at Γ, which may be a defect's, lie 3.85, 4.49, 4.43, 4.56 eV apart in the cells. It puts the six levels on each side of the gap 0.96 eV further apart, on average, than r²SCAN does.", "Tauc's line is fitted to the cells' mean r²SCAN spectrum of independent electrons, raised by that much, where α is 30,000 to 200,000 cm⁻¹. α first reaches 10,000 cm⁻¹ at 4.95 eV and 100,000 cm⁻¹ at 6.35 eV.", "The cells' own indices are 1.851, 1.824, 1.835, 1.857, and those cells' mean density is 2.852 g/cm³."]}, "run_times": ["melt and quench on the learned potential PET-MAD-S 1.6 (with VASP's single points, to correct its pressure), 6 runs (98 to 103 atoms): 3,725 to 4,752 s each on 4 vCPUs (Intel Xeon).", "r²SCAN+rVV10 relaxation in VASP, 6 runs (98 to 103 atoms): 321 to 1,601 s each on 16 vCPUs (AMD EPYC, Intel Xeon).", "r²SCAN response to a field in VASP, 4 runs (98 to 103 atoms): 726 to 1,509 s each on 16 vCPUs (AMD EPYC, Intel Xeon).", "r²SCAN+rVV10 force constants in VASP, 4 runs (98 to 103 atoms): 583 to 774 s each on 16 vCPUs (AMD EPYC, Intel Xeon).", "r²SCAN+rVV10 elastic constants in VASP, 6 runs (98 to 103 atoms): 575 to 914 s each on 16 vCPUs (AMD EPYC, Intel Xeon).", "HSE06 levels in VASP, 4 runs (98 to 103 atoms): 116 to 191 s each on 16 vCPUs (AMD EPYC).", "r²SCAN optical spectrum in VASP, 4 runs (98 to 103 atoms): 421 to 649 s each on 16 vCPUs (AMD EPYC, Intel Xeon)."]}